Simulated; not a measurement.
{"formula": "K2ReH9", "space_group": "P-62m", "property": "the gap's shift by zero-point motion and by warming, and its slope", "method": {"name": "the gap with temperature, starting from the crystal as relaxed in r²SCAN", "program": "VASP 6.6.1; our DFT code; the learned potential PET-OMAD; the learned potential PET-MAD", "settings": {"functional": "r2SCAN"}, "run_in": "r²SCAN", "by_quantity": ["band gap: r²SCAN's gap plus its shift to 300 K, by r²SCAN's harmonic phonons, and in part a learned potential's expansion of a structure that it relaxed and DFT didn't", "slope of the gap with temperature, zero-point shift of the gap: r²SCAN's harmonic phonons, and in part a learned potential's expansion of a structure that it relaxed and DFT didn't"], "in_general": "Second-order perturbation theory (Allen, Heine and Cardona, non-adiabatic) shifts the ground state's band edges by PBEsol's or r²SCAN's harmonic phonons, corrected for long polar waves. Thermal expansion comes from a learned potential, which relaxes the crystal itself, and its effect from the ground state's method. Anharmonicity, spin–orbit coupling and excitons are omitted. PBE's zero-point shifts mostly lie within 25% of measured ones (Miglio and others, 2020), and slopes are usually too gentle. A run that names no functional takes r²SCAN where the tool allows that for the crystal, and otherwise PBEsol. In our tests on 15 crystals, r²SCAN's zero-point shifts were 40% over measured ones at the median. PBEsol's shifts are ABINIT's or Quantum ESPRESSO 7.5's, with our own pseudopotentials. r²SCAN's are VASP's, from displaced supercells. Our scripts join the sums and work out α, the expansion, supercells' force constants and, outside ABINIT, the longest waves."}, "caution": "Some of these results are doubtful; see the notes after them.", "structure": {"cell": {"a": 9.508, "c": 5.516}, "sites": [["K", "3f", 0.408, 0, 0], ["K", "3g", 0.7372, 0, 0.5], ["Re", "1a", 0, 0, 0], ["Re", "2d", "1/3", "2/3", 0.5], ["H", "3f", 0.8241, 0, 0], ["H", "6i", 0.1271, 0, 0.2155], ["H", "6k", 0.1435, 0.51, 0.5], ["H", "12l", 0.2228, 0.6909, 0.2786]], "relaxed_in": "r²SCAN", "starting_structure": "a measured one from the Crystallography Open Database"}, "values": {"zero-point_shift_of_the_gap_with_r²SCAN's_phonons_in_meV": -1456, "shift_of_the_gap_at_300_K_from_the_static_crystal's_with_r²SCAN's_phonons_in_meV": -1851, "change_of_the_gap_with_temperature_near_300_K_with_r²SCAN's_phonons_in_meV/K": -2.068, "change_of_the_gap_with_temperature_near_300_K_at_a_fixed_lattice_with_r²SCAN's_phonons_in_meV/K": -2.126, "zero-point_shift_of_the_gap_at_a_fixed_lattice_with_r²SCAN's_phonons_in_meV": -1483, "shift_of_the_gap_at_300_K_at_a_fixed_lattice_with_r²SCAN's_phonons_in_meV": -1908, "band_gap_at_300_K_with_r²SCAN's_phonons_in_eV": 3.81, "Fröhlich_coupling_α_of_the_more_strongly_coupled_carrier_with_r²SCAN's_phonons": null}, "notes_on_the_results": {"notes": ["The gap with temperature, by the non-adiabatic theory of Allen, Heine and Cardona in VASP, with r²SCAN's electrons and harmonic phonons in the ground state's own cell. Between the ground state's band edges this calculation has a gap of 5.61 eV.", "At a fixed lattice, zero-point motion moves the valence edge (at L) by +1124 meV and the conduction edge (at K) by −359, and so the gap by −1483. At 300 K these are +1382, −527 and −1908 meV.", "For comparison, the long-range field of polar phonons alone would bind a hole by an amount that can't be said, since its band is flat or falls in some direction, and an electron by 277 meV (α = 11, with ⟨√m⟩² = 3.7 electron masses). That is Fröhlich's αħω, with ε∞ = 2.7, ε₀ = 6.8 and a mean polar phonon of 25 meV. The Born charges and ε∞ are by perturbation theory in our DFT code, with r²SCAN.", "The phonons' mean energy is 111 meV. The atoms' root mean square displacements along one axis at 0 and 300 K are, in pm: H 15.0 and 20.4; K 6.8 and 16.1; Re 4.0 and 12.2.", "The thermal expansion is by the quasi-harmonic approximation to first order, in the learned potential PET-OMAD, on a structure that the potential relaxed and DFT didn't. Put on the ground state's own cell, it changes the volume by +3.26% at 0 K and +5.77% at 300 K, by which temperature it has changed a by +2.34% and c by +1.00%. In r²SCAN that moves the gap by +28 and +57 meV, with a slope of +0.058 meV/K near 300 K. A second learned potential, PET-MAD, gives its own expansion, likewise of a structure that it relaxed, by which the gap in r²SCAN moves by +24 and +49 meV, with a slope of +0.014 meV/K. Such potentials' expansions are typically 10 to 20% off measurement, and they often err on which axis expands more.", "In all, the gap lies −1456 meV from the static crystal's at 0 K, and −1851 meV at 300 K. Near 300 K it changes by −2.068 meV/K: −2.126 by vibrations and +0.058 by expansion. With r²SCAN's static gap of 5.66 eV, that leaves 3.81 eV at 300 K.", "The phonons were calculated in one supercell, of 72 atoms and with one wave vector for its electrons, and interpolated to a mesh of 8×8×16, with a correction for longer polar waves. Halving that mesh moves the shifts at 0 and 300 K by 51 and 46 meV, and the slope by 0.01 meV/K. With no α for the valence edge, nothing here shows whether a hole would trap itself, which this theory leaves out. An electron couples so strongly that it may well trap itself, which this theory leaves out. The sum's broadening, of 20 meV, makes the polar phonons' part of the slope a tenth or two too steep. The interpolation has the atoms' dipoles but not their quadrupoles, which overstates the piezoelectric coupling to sound, and can steepen the gap's fall by a few hundredths of a meV/K. The conduction edge's shift was taken 0.11 Å⁻¹ from it, at the nearest point that the sums' meshes hold, which makes it less sure. H moves so far that anharmonicity, which is left out, probably matters at 300 K. Spin–orbit coupling is left out, which with Re can change an edge and its shift."], "on_the_method": {"caveats": ["With no α for the valence edge, nothing here shows whether a hole would trap itself, which this theory leaves out. An electron couples so strongly that it may well trap itself, which this theory leaves out.", "H moves so far that anharmonicity, which is left out, probably matters at 300 K.", "A second learned potential, PET-MAD, gives its own expansion, likewise of a structure that it relaxed, by which the gap in r²SCAN moves by +24 and +49 meV, with a slope of +0.014 meV/K. Such potentials' expansions are typically 10 to 20% off measurement, and they often err on which axis expands more."]}}, "run_times": {"this_calculation": ["Our DFT code, r²SCAN single point (36 atoms, 36 k-points): 28 s on 4 vCPUs (AMD EPYC).", "Our DFT code, r²SCAN single point, 7 runs (36 atoms, 112 k-points): 7 to 15 s each on 16 vCPUs, summing to 81 s.", "Our DFT code, r²SCAN DFPT permittivity and Born charges with their ground state (36 atoms, 36 k-points, further k-points of its own for the field's response): 10 s on 16 vCPUs (AMD EPYC).", "The learned potential PET-OMAD, relaxation, and quasi-harmonic phonons in supercells (36-atom unit cell): 3.0 min on 16 vCPUs (AMD EPYC).", "Our DFT code, r²SCAN single point with band energies, 7 runs (36 atoms, 36 k-points): from 9 s (bands at 28 k-points) to 20 s (bands at 27 k-points) on 16 vCPUs, summing to 92 s.", "Our DFT code, r²SCAN single point with band energies, 3 runs (36 atoms, 36 k-points): from 20 s (bands at 1 k-point) to 22 s (bands at 3 k-points) on 4 vCPUs (Intel Xeon), summing to 63 s.", "The learned potential PET-MAD, relaxation, and quasi-harmonic phonons in supercells (36-atom unit cell): 6.4 min on 16 vCPUs (AMD EPYC)."]}}